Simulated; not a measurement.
{"formula": "CsBr", "space_group": "Pm-3m", "property": "the optical frequencies, with the atoms that move in each", "method": {"name": "lattice dynamics at Γ, starting from the crystal as relaxed in PBE+D3", "program": "our DFT code", "run_in": "PBE+D3", "as_run": ["Our DFT code calculated the vibrations at Γ by perturbation theory in PBE+D3, for the relaxed crystal."], "in_general": "The harmonic frequencies at the zone centre of the primitive cell are calculated in the ground state's own method and magnetic order, for a metal or an insulator. They leave out the longitudinal shift, anharmonicity and the rest of the zone, so they can't show that a crystal is stable. Against 15 or more crystals' measurements, r²SCAN's and HSE06's highest frequency was typically 2 or 3% off, more if soft. Our DFT code gives the force constants, or VASP the forces on displaced atoms, from which our own scripts take them. The scripts impose the crystal's symmetry and the acoustic sum rule, and find the modes."}, "notes": ["Our DFT code calculated the vibrations at Γ by perturbation theory in PBE+D3, for the relaxed crystal."], "values": {"lowest_optical_vibration_at_Γ_in_cm⁻¹": 67, "highest_vibration_at_Γ_without_the_longitudinal_shift_in_cm⁻¹": 67}, "structure": {"cell": {"a": 4.304}, "sites": [["Cs", "1a", 0, 0, 0], ["Br", "1b", 0.5, 0.5, 0.5]], "relaxed_in": "PBE+D3", "starting_structure": "a measured one from the Crystallography Open Database"}, "notes_on_the_results": {"notes": ["Optical vibrations at Γ in cm⁻¹: 67 (×3). Its kinetic energy is 62% Br and 38% Cs. In a polar crystal these are the transverse frequencies.", "Each element's frequency in cm⁻¹, if one of its atoms moved in every primitive cell, all in step, with the other atoms held, as a root mean square over sites and directions: Cs 41 and Br 53. The root mean square of all the frequencies at Γ, with the three acoustic ones as zero, is 47 cm⁻¹."]}, "run_times": {"this_calculation": ["Our DFT code, PBE+D3 DFPT Γ-point phonons with their ground state (2 atoms, 108 k-points): 2 s on 4 vCPUs (AMD EPYC)."]}}